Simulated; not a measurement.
{"series": "decomposition of an adsorbed fragment, as the site's atoms change (reaction: SiH₃* → SiH₂* + H*; crystal: Si; face: (001)-2×1; cover of the other sites: none; site: the two atoms of one dimer; other atom's group: H)", "what_changes": "the site's atoms", "about": "These values are gathered from the members' own records, and the series may have further members that aren't given here. A pair of members is compared in the methods that have both. The methods disagree on it if two put it in opposite orders, each by more than any stated margin, and it's otherwise too close to tell if one is within that margin. Signs are counted likewise. A percentage is null where the mean size is within the margin. Agreement between methods doesn't show that they're right.", "quantities": [{"quantity": "the barrier from the lowest earlier minimum on the surface to the saddle, in eV", "methods_and_checks": ["Plane-wave PAW DFT on slabs in the DFT code, with no zero-point terms. A learned potential proposed the structures, r²SCAN+rVV10 converged them, and any other method is a single point on those. This sort of step missed our check against measurements. Against a barrier that we estimated from the measured lifetime of SiH₃ on Si(001) and an assumed prefactor, with zero-point terms added and the lowest of our mechanisms, r²SCAN+rVV10 was 0.34 eV too low (36% of its size). On the same structures the error was 0.34 eV (37%) in HSE06-D3(BJ), 0.53 eV (56%) in rev-vdW-DF2, 0.40 eV (43%) in RPBE. RPBE has no dispersion term, so can put a state that dispersion binds, as it does a large adsorbed molecule, far too high. The methods' agreement is therefore also counted without it."], "members": [{"member": "at the two atoms of one dimer (Ge–SiH₃ and Ge–H)", "note": "Its own record lists a doubt. In one of its states a bare dimer is flat, and the methods disagree on what that costs.", "r²SCAN+rVV10": 0.86, "HSE06-D3(BJ)": 0.97, "rev-vdW-DF2": 0.98, "RPBE": 1.08}, {"member": "at the two atoms of one dimer (Si–SiH₃ and Ge–H)", "note": "Its own record lists a doubt. In one of its states a bare dimer is flat, and the methods disagree on what that costs. The program warned of one of its states in HSE06-D3(BJ).", "r²SCAN+rVV10": 0.89, "HSE06-D3(BJ)": 1.04, "rev-vdW-DF2": 0.99, "RPBE": 1.09}, {"member": "at the two atoms of one dimer (Si–SiH₃ and Si–H)", "note": "Its own record lists a doubt. In one of its states a bare dimer is flat, and the methods disagree on what that costs.", "r²SCAN+rVV10": 0.84, "HSE06-D3(BJ)": 0.94, "rev-vdW-DF2": 0.98, "RPBE": 1.14}], "agreement": {"margin": 0.03, "all methods but RPBE": {"on_each_member's_sign": {"agree": 3, "disagree": 0}, "on_each_pair's_order": {"agree": 0, "disagree": 0, "too_close_to_tell": 3}}, "all methods": {"on_each_member's_sign": {"agree": 3, "disagree": 0}, "on_each_pair's_order": {"agree": 0, "disagree": 1, "too_close_to_tell": 2}}, "HSE06-D3(BJ) against r²SCAN+rVV10": {"on_each_member's_sign": {"agree": 3, "disagree": 0}, "on_each_pair's_order": {"agree": 1, "disagree": 0, "too_close_to_tell": 2}, "mean_difference": 0.12, "mean_absolute_difference_as_percent_of_the_mean_size": 13.9, "mean_absolute_difference_in_changes_between_members_as_percent_of_their_mean_size": 100.0}, "rev-vdW-DF2 against r²SCAN+rVV10": {"on_each_member's_sign": {"agree": 3, "disagree": 0}, "on_each_pair's_order": {"agree": 0, "disagree": 0, "too_close_to_tell": 3}, "mean_difference": 0.12, "mean_absolute_difference_as_percent_of_the_mean_size": 13.9, "mean_absolute_difference_in_changes_between_members_as_percent_of_their_mean_size": 80.0}, "RPBE against r²SCAN+rVV10": {"on_each_member's_sign": {"agree": 3, "disagree": 0}, "on_each_pair's_order": {"agree": 0, "disagree": 1, "too_close_to_tell": 2}, "mean_difference": 0.24, "mean_absolute_difference_as_percent_of_the_mean_size": 27.8, "mean_absolute_difference_in_changes_between_members_as_percent_of_their_mean_size": 200.0}}}, {"quantity": "the largest rise on the whole way from the reactants to the products, any desorption included, in eV", "methods_and_checks": ["Plane-wave PAW DFT on slabs in the DFT code, with no zero-point terms. A learned potential proposed the structures, r²SCAN+rVV10 converged them, and any other method is a single point on those. This sort of step missed our check against measurements. Against a barrier that we estimated from the measured lifetime of SiH₃ on Si(001) and an assumed prefactor, with zero-point terms added and the lowest of our mechanisms, r²SCAN+rVV10 was 0.34 eV too low (36% of its size). On the same structures the error was 0.34 eV (37%) in HSE06-D3(BJ), 0.53 eV (56%) in rev-vdW-DF2, 0.40 eV (43%) in RPBE. RPBE has no dispersion term, so can put a state that dispersion binds, as it does a large adsorbed molecule, far too high. The methods' agreement is therefore also counted without it."], "members": [{"member": "at the two atoms of one dimer (Ge–SiH₃ and Ge–H)", "note": "Its own record lists a doubt. In one of its states a bare dimer is flat, and the methods disagree on what that costs.", "r²SCAN+rVV10": 0.86, "HSE06-D3(BJ)": 0.97, "rev-vdW-DF2": 0.98, "RPBE": 1.08}, {"member": "at the two atoms of one dimer (Si–SiH₃ and Ge–H)", "note": "Its own record lists a doubt. In one of its states a bare dimer is flat, and the methods disagree on what that costs. The program warned of one of its states in HSE06-D3(BJ).", "r²SCAN+rVV10": 0.89, "HSE06-D3(BJ)": 1.04, "rev-vdW-DF2": 0.99, "RPBE": 1.09}, {"member": "at the two atoms of one dimer (Si–SiH₃ and Si–H)", "note": "Its own record lists a doubt. In one of its states a bare dimer is flat, and the methods disagree on what that costs.", "r²SCAN+rVV10": 0.84, "HSE06-D3(BJ)": 0.94, "rev-vdW-DF2": 0.98, "RPBE": 1.14}], "agreement": {"margin": 0.03, "all methods but RPBE": {"on_each_member's_sign": {"agree": 3, "disagree": 0}, "on_each_pair's_order": {"agree": 0, "disagree": 0, "too_close_to_tell": 3}}, "all methods": {"on_each_member's_sign": {"agree": 3, "disagree": 0}, "on_each_pair's_order": {"agree": 0, "disagree": 1, "too_close_to_tell": 2}}, "HSE06-D3(BJ) against r²SCAN+rVV10": {"on_each_member's_sign": {"agree": 3, "disagree": 0}, "on_each_pair's_order": {"agree": 1, "disagree": 0, "too_close_to_tell": 2}, "mean_difference": 0.12, "mean_absolute_difference_as_percent_of_the_mean_size": 13.9, "mean_absolute_difference_in_changes_between_members_as_percent_of_their_mean_size": 100.0}, "rev-vdW-DF2 against r²SCAN+rVV10": {"on_each_member's_sign": {"agree": 3, "disagree": 0}, "on_each_pair's_order": {"agree": 0, "disagree": 0, "too_close_to_tell": 3}, "mean_difference": 0.12, "mean_absolute_difference_as_percent_of_the_mean_size": 13.9, "mean_absolute_difference_in_changes_between_members_as_percent_of_their_mean_size": 80.0}, "RPBE against r²SCAN+rVV10": {"on_each_member's_sign": {"agree": 3, "disagree": 0}, "on_each_pair's_order": {"agree": 0, "disagree": 1, "too_close_to_tell": 2}, "mean_difference": 0.24, "mean_absolute_difference_as_percent_of_the_mean_size": 27.8, "mean_absolute_difference_in_changes_between_members_as_percent_of_their_mean_size": 200.0}}}, {"quantity": "the reaction energy, in eV", "methods_and_checks": ["Plane-wave PAW DFT on slabs in the DFT code, with no zero-point terms. A learned potential proposed the structures, r²SCAN+rVV10 converged them, and any other method is a single point on those. This sort of step missed our check against measurements. Against a barrier that we estimated from the measured lifetime of SiH₃ on Si(001) and an assumed prefactor, with zero-point terms added and the lowest of our mechanisms, r²SCAN+rVV10 was 0.34 eV too low (36% of its size). On the same structures the error was 0.34 eV (37%) in HSE06-D3(BJ), 0.53 eV (56%) in rev-vdW-DF2, 0.40 eV (43%) in RPBE. RPBE has no dispersion term, so can put a state that dispersion binds, as it does a large adsorbed molecule, far too high. The methods' agreement is therefore also counted without it."], "members": [{"member": "at the two atoms of one dimer (Ge–SiH₃ and Ge–H)", "note": "Its own record lists a doubt. In one of its states a bare dimer is flat, and the methods disagree on what that costs.", "r²SCAN+rVV10": -0.94, "HSE06-D3(BJ)": -0.87, "rev-vdW-DF2": -0.82, "RPBE": -0.74}, {"member": "at the two atoms of one dimer (Si–SiH₃ and Ge–H)", "note": "Its own record lists a doubt. In one of its states a bare dimer is flat, and the methods disagree on what that costs.", "r²SCAN+rVV10": -0.91, "HSE06-D3(BJ)": -0.83, "rev-vdW-DF2": -0.76, "RPBE": -0.69}, {"member": "at the two atoms of one dimer (Si–SiH₃ and Si–H)", "note": "Its own record lists a doubt. In one of its states a bare dimer is flat, and the methods disagree on what that costs.", "r²SCAN+rVV10": -0.9, "HSE06-D3(BJ)": -0.84, "rev-vdW-DF2": -0.76, "RPBE": -0.67}], "agreement": {"margin": 0.03, "all methods but RPBE": {"on_each_member's_sign": {"agree": 3, "disagree": 0}, "on_each_pair's_order": {"agree": 0, "disagree": 0, "too_close_to_tell": 3}}, "all methods": {"on_each_member's_sign": {"agree": 3, "disagree": 0}, "on_each_pair's_order": {"agree": 0, "disagree": 0, "too_close_to_tell": 3}}, "HSE06-D3(BJ) against r²SCAN+rVV10": {"on_each_member's_sign": {"agree": 3, "disagree": 0}, "on_each_pair's_order": {"agree": 0, "disagree": 0, "too_close_to_tell": 3}, "mean_difference": 0.07, "mean_absolute_difference_as_percent_of_the_mean_size": 7.6, "mean_absolute_difference_in_changes_between_members_as_percent_of_their_mean_size": null}, "rev-vdW-DF2 against r²SCAN+rVV10": {"on_each_member's_sign": {"agree": 3, "disagree": 0}, "on_each_pair's_order": {"agree": 1, "disagree": 0, "too_close_to_tell": 2}, "mean_difference": 0.137, "mean_absolute_difference_as_percent_of_the_mean_size": 14.9, "mean_absolute_difference_in_changes_between_members_as_percent_of_their_mean_size": null}, "RPBE against r²SCAN+rVV10": {"on_each_member's_sign": {"agree": 3, "disagree": 0}, "on_each_pair's_order": {"agree": 1, "disagree": 0, "too_close_to_tell": 2}, "mean_difference": 0.217, "mean_absolute_difference_as_percent_of_the_mean_size": 23.6, "mean_absolute_difference_in_changes_between_members_as_percent_of_their_mean_size": null}}}]}